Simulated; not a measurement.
{"formula": "Sr(N3)2", "space_group": "Fddd", "property": "large polarons", "method": {"name": "r²SCAN, by Fröhlich's model and Feynman's solution of it, from the band masses, the Born charges and the vibrations at Γ", "program": "dft", "known_error": "In our tests on six simple semiconductors and halides, the electrons' coupling lay within 20% of the value that follows from measurements in five (listed by Devreese, arXiv:cond-mat/0004497) and was half of it in CuCl (whose measured phonon we took from memory), and holes, edges of d or f bands and compounds of Pb, Bi or Po weren't tested."}, "notes": ["Masses are in electron masses, at the polar phonons' energy from each band edge, and α is the Fröhlich coupling. The model leaves out short-range forces, which can trap a carrier whatever its α.", "Here k is in the reciprocal vectors of the cell that is given.", "The remaining notes are on the crystal's structure and ground state.", "r²SCAN makes azides too stable beside N₂. So an azide can seem stable though the real one would release energy by giving off N₂.", "The gap in r²SCAN is typically 20 to 30% too narrow, by our tests."], "caution": "Some of these results are doubtful; see the notes after them.", "values": {"electron_frohlich_coupling": 3.75, "electron_polaron_binding_meV": 142, "electron_polaron_mass_m_e": 2.1, "hole_frohlich_coupling": null, "hole_polaron_binding_meV": null, "hole_polaron_mass_m_e": null, "mean_longitudinal_polar_phonon_meV": 37}, "structure": {"origin_choice": 2, "cell": {"a": 6.108, "b": 11.575, "c": 11.811}, "sites": [["Sr", "8a", 0.125, 0.125, 0.125], ["N", "16g", 0.125, 0.125, 0.5002], ["N", "32h", 0.0201, 0.3089, 0.9985]], "relaxed_in": "r²SCAN", "starting_structure": "a measured one from the Crystallography Open Database"}, "ground_state": {"method": "r²SCAN", "program": "dft", "energy_above_hull_meV_per_atom": 60, "magnetic_order": "none"}, "notes_on_the_results": {"notes": ["ε∞ is 2.84 and ε₀ is 6.14, and 1/ε∞ − 1/ε₀, as a mean over directions, is 0.191. The longitudinal polar modes that screen most lie between 24 and 33 meV.", "Electrons, at Γ: the conductivity mass is 0.81, and α uses ⟨√m⟩² = 0.89. Summed over the polar modes, α is 3.75, and with a mean phonon of 36 meV the length √(ħ/2mω) is 10.9 Å. The polaron is bound by 142 meV, and its mass is 2.1. By direction and band, the masses run from about 0.56 to 2.4 or more, so one mass stands for them only roughly.", "Holes, at the zone-boundary point k = (0.5, 0.5, 0.5): the conductivity mass is 3.5, and α uses ⟨√m⟩² = 7.3. Summed over the polar modes, α is 10.90, and with a mean phonon of 36 meV the length √(ħ/2mω) is 3.8 Å. The polaron is bound by 550 meV, and its mass is 4300. With the band's anisotropy, the coupling is taken to add to the polaron's mass as α = 16.46 would in a round band. By direction and band, the masses run from about 1.5 to 74 or more, so one mass stands for them only roughly. The polaron's binding and mass are unsure, since so strongly coupled a carrier may well trap itself and hop, which a large polaron's model doesn't describe. None of these numbers for the holes counts as a value, since in r²SCAN another valley at Γ, or a flat stretch of the band, lies within 0.05 eV of their edge, and the model leaves that out."]}, "run_times": {"this_property": ["r²SCAN DFPT Γ-point phonons, permittivity and Born charges with their ground state (14 atoms, 45 k-points, 45-point k-mesh for the density and further k-points of its own for the field's response): 19 s on 16 vCPUs (Intel Xeon).", "r²SCAN single point with band energies, 4 runs (14 atoms, 45 k-points): from 5 s (bands at 7 k-points) to 9 s (bands at 56 k-points) on 4 vCPUs (AMD EPYC), summing to 26 s.", "r²SCAN single point with band energies (14 atoms, 45 k-points, bands at 189 k-points): 9 s on 16 vCPUs (AMD EPYC).", "Together these used 9.2 vCPU-minutes."]}}